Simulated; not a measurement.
{"material": "amorphous SiO₂/largely crystalline HfO₂ with an oxide layer of 75% Dy and 25% Tl", "family": "dipole layers between amorphous silica and largely crystalline hafnia", "design": {"dopant": "Tl", "codopant": "Dy", "share": 75}, "added_cations_1e14_per_cm2": {"Dy": 5.44, "Tl": 1.81}, "method": "Learned potentials made this structure. NEP89 quenched the two films, and PET-MAD relaxed them, and then, with every mass set to 25 u, melted the middle of the stack at 5000 K, held it at 3200 K for 4.5 ps, cooled it to 1400 K in 9 ps and then to 100 K, and relaxed it. r²SCAN in our DFT code at 500 eV (PAW, Γ point, dipole correction) then relaxed it for up to 12 steps, towards 0.12 eV/Å. Atoms tagged 0 stayed where the potentials put them, and those tagged 2 moved as one body. The undoped stacks' and crystalline oxides' values were calculated beforehand in our DFT code, with the same PAW files. A threshold shift is the vacuum step of a blank, which is the same stack with a layer of HfO₂, less this stack's. The learned potential is poor for open 4f shells, so it melted Y in place of Dy, and only the DFT relaxation tells the two apart. There Dy is trivalent, with its 4f electrons held in the core, so their levels are left out of the gap.", "check_against_measurements": "This method missed its check: for six elements, differences between mean shifts were 0.32 V off, where 0.25 was allowed and predicting no change gives 0.44. That supports a large change's direction, and not its size. The other quantities are unchecked. Measured with Dy alone, in other stacks: about −0.25 V from a 1 nm cap, of which an unknown share reached the interface (Van Elshocht et al., Journal of Vacuum Science and Technology B 27, 209, 2009). No measured shift was compared for Tl.", "limits": "There is no silicon channel, gate metal or fixed charge, and the layer was put at the interface by hand. The potentials have no explicit long-range electrostatics. PET-MAD's energies favour large dipoles more than r²SCAN's do, so it probably exaggerates differences between layers. The slab's free faces can set its gap. The melt's height is fixed by an assumed volume for each oxide, which the added thickness mostly repeats.", "note": "This is one small glass. Its step scatters from glass to glass by 0.6 to 1.2 V, depending on the layer, so only the mean of many is a prediction. A state's shares are as our DFT code divides it among the atoms, and another division would give other shares.", "caution": "Some of these results are doubtful; see the notes after them.", "zero_of_the_shifts": "The blank only adds HfO₂ to HfO₂, which should shift nothing, yet its vacuum step lies 0.26 ± 0.05 V from that of the stack with no layer, for an unknown cause. So the zero of these shifts is unsure by about that much, and those from the blank were mostly more negative than the measured ones.", "threshold_shift_of_all_cells_V": {"mean": -0.504, "standard_error": 0.078, "cells": 124, "mean_from_the_stack_with_no_layer": -0.222}, "r2SCAN": {"vacuum_step_hafnia_less_silica_eV": -0.126, "slab_gap_eV": 4.344, "highest_filled_state_shares": {"Si": 0.0, "O": 0.94, "Hf": 0.06, "Dy": 0.0, "Tl": 0.0}, "lowest_empty_state_shares": {"Si": 0.02, "O": 0.41, "Hf": 0.1, "Dy": 0.08, "Tl": 0.39}, "threshold_shift_V": -0.27, "largest_force_left_eV_per_angstrom": 0.112, "dopants": {"Dy": {"effective_coordination_number": 5.25, "oxygen_bond_angstrom": 2.269, "share_of_its_oxygens_on_Si": 0.54, "share_of_its_oxygens_on_Hf": 0.58}, "Tl": {"effective_coordination_number": 7.6, "oxygen_bond_angstrom": 2.951, "share_of_its_oxygens_on_Si": 0.88, "share_of_its_oxygens_on_Hf": 0.19}}, "Si_O_Si_bridges": 39, "oxygens_on_one_Si": 18, "O_O_bonds": 0}, "structure_from_the_learned_potentials": {"cell_angstrom": [10.5, 10.5, 30.0], "elements": "Si O O Si Si Si Si O O Si Si O Si O O O O O O Si O O Si O O O O Si O Si O Si O O O O O O Si O O O Si O Si O Si Si O Si O Si Si O O Si O O O O O O O Si O Si O O O O O O O O O O Hf O O O O O O Hf Hf O Hf Hf Hf Hf O Hf O O Hf Hf Hf O O O O O O Hf Hf O O O O O O O Hf O O Hf O O O O O Hf O Hf O O O O O O O Hf O Hf O Hf Hf O O O Hf O Hf Hf Dy O Tl O Dy O O Dy Dy O O O Tl O Dy Dy O O", "tags": "111001111100101010001101100110101000101010111000011100101001101101110101111211211211111112111211211121221121112122111221211122121221121121112211111111111111111111", "positions_angstrom": [[0.699, 0.16, 17.492], [2.578, 6.596, 12.332], [3.038, 0.048, 11.922], [3.596, 3.694, 6.502], [5.059, 10.08, 8.322], [7.625, 7.277, 10.837], [4.812, 7.59, 17.311], [7.079, 8.932, 13.62], [6.436, 1.011, 13.067], [1.777, 9.881, 12.593], [6.963, 6.134, 8.089], [6.933, 4.547, 8.38], [9.62, 9.721, 10.959], [4.485, 0.013, 5.112], [4.514, 7.702, 13.74], [4.47, 0.942, 7.626], [1.097, 0.557, 13.512], [0.477, 1.61, 7.769], [4.698, 9.013, 7.174], [1.615, 8.083, 6.961], [2.312, 6.457, 14.966], [10.151, 5.994, 9.241], [4.222, 6.594, 6.455], [0.462, 5.07, 11.536], [8.838, 3.854, 10.171], [10.227, 4.294, 7.111], [6.672, 10.283, 8.488], [6.085, 7.65, 13.381], [9.349, 7.286, 15.045], [5.058, 1.201, 6.108], [7.152, 9.662, 18.519], [3.952, 9.093, 5.71], [9.953, 0.027, 9.598], [4.401, 7.62, 5.174], [2.312, 8.982, 5.752], [0.42, 6.954, 6.888], [2.454, 3.996, 12.792], [8.428, 6.353, 7.387], [3.058, 3.705, 9.386], [5.656, 6.439, 7.197], [2.109, 8.736, 13.679], [4.059, 3.789, 8.049], [2.136, 5.165, 11.745], [3.369, 2.419, 10.265], [7.429, 3.323, 9.383], [4.502, 2.638, 5.658], [7.608, 0.792, 7.589], [0.862, 3.185, 7.586], [8.03, 2.126, 8.461], [7.66, 10.47, 13.247], [6.273, 7.323, 16.625], [9.679, 5.183, 10.538], [9.959, 5.845, 7.627], [2.048, 3.235, 6.486], [8.723, 8.415, 10.642], [10.395, 0.1, 8.023], [6.933, 6.978, 9.439], [1.39, 3.783, 9.013], [3.802, 5.15, 5.854], [4.58, 9.906, 9.809], [0.552, 9.37, 11.625], [8.996, 0.065, 7.16], [1.092, 2.408, 15.264], [2.896, 7.344, 13.755], [0.916, 9.347, 7.762], [1.711, 0.958, 14.946], [6.32, 2.786, 10.4], [6.336, 7.408, 11.789], [6.688, 1.162, 6.273], [3.043, 5.016, 10.386], [2.917, 7.122, 7.37], [8.638, 0.058, 11.937], [1.709, 3.616, 20.06], [9.68, 5.406, 20.154], [4.34, 0.614, 18.475], [6.779, 0.379, 24.889], [6.109, 5.23, 15.94], [1.824, 10.072, 18.524], [8.709, 6.156, 23.248], [6.595, 1.37, 19.604], [1.207, 10.33, 16.005], [9.973, 4.115, 22.507], [6.525, 8.487, 20.878], [5.631, 10.125, 20.01], [10.282, 3.314, 16.659], [9.33, 4.807, 17.571], [2.716, 5.059, 18.504], [5.377, 6.61, 20.353], [0.091, 2.495, 21.415], [5.307, 5.956, 23.758], [9.113, 7.695, 21.147], [5.669, 2.525, 21.917], [7.177, 6.44, 19.366], [3.619, 9.547, 23.716], [8.325, 8.196, 19.33], [10.342, 6.06, 21.913], [7.646, 7.734, 22.542], [3.682, 10.221, 20.766], [1.376, 1.027, 20.76], [9.22, 7.701, 17.702], [6.691, 4.957, 24.732], [6.727, 6.393, 14.166], [0.411, 7.657, 23.012], [5.539, 9.998, 23.698], [2.594, 1.588, 19.266], [3.703, 7.608, 21.314], [7.453, 2.822, 22.799], [6.299, 6.166, 22.036], [4.09, 2.38, 20.609], [1.024, 8.294, 20.661], [2.031, 2.619, 22.633], [7.538, 4.096, 14.993], [2.783, 0.691, 22.461], [6.105, 8.026, 23.868], [4.633, 4.412, 15.049], [4.57, 0.231, 16.445], [3.966, 5.188, 20.124], [6.424, 0.411, 22.081], [4.665, 4.243, 22.735], [9.21, 10.057, 20.154], [3.552, 6.687, 24.26], [2.892, 4.173, 21.702], [10.387, 4.662, 15.094], [8.494, 0.925, 18.846], [8.588, 9.413, 23.16], [9.932, 0.947, 22.603], [3.324, 1.053, 15.086], [8.944, 2.543, 24.838], [8.64, 2.125, 17.099], [1.88, 5.782, 22.226], [4.499, 1.433, 23.285], [8.171, 4.596, 19.237], [1.467, 4.536, 17.053], [8.221, 1.072, 23.719], [1.942, 6.934, 18.46], [10.251, 9.422, 21.896], [8.345, 4.198, 23.933], [9.19, 2.565, 19.905], [9.652, 10.254, 17.538], [4.771, 8.109, 18.93], [2.502, 7.815, 23.016], [1.498, 9.746, 22.764], [5.444, 2.845, 18.608], [2.567, 8.47, 19.636], [8.849, 5.574, 13.926], [4.272, 6.024, 17.391], [0.908, 2.1, 11.313], [0.893, 1.763, 17.893], [0.209, 6.495, 16.605], [5.602, 2.052, 16.759], [6.326, 10.27, 15.85], [4.803, 1.025, 11.147], [7.202, 1.904, 15.35], [3.511, 3.166, 18.136], [6.465, 3.794, 20.277], [3.986, 8.774, 16.621], [5.396, 4.382, 12.262], [8.561, 6.032, 11.473], [2.496, 4.224, 14.961], [8.103, 8.888, 16.013], [8.551, 0.275, 14.568], [6.54, 4.312, 17.729]]}, "structure_after_r2SCAN": {"cell_angstrom": [10.5, 10.5, 30.0], "elements": "Si O O Si Si Si Si O O Si Si O Si O O O O O O Si O O Si O O O O Si O Si O Si O O O O O O Si O O O Si O Si O Si Si O Si O Si Si O O Si O O O O O O O Si O Si O O O O O O O O O O Hf O O O O O O Hf Hf O Hf Hf Hf Hf O Hf O O Hf Hf Hf O O O O O O Hf Hf O O O O O O O Hf O O Hf O O O O O Hf O Hf O O O O O O O Hf O Hf O Hf Hf O O O Hf O Hf Hf Dy O Tl O Dy O O Dy Dy O O O Tl O Dy Dy O O", "tags": "111001111100101010001101100110101000101010111000011100101001101101110101111211211211111112111211211121221121112122111221211122121221121121112211111111111111111111", "positions_angstrom": [[0.681, 0.55, 17.575], [2.416, 6.837, 12.256], [2.932, 0.26, 11.909], [3.596, 3.694, 6.502], [5.059, 10.08, 8.322], [7.648, 7.348, 10.82], [4.752, 7.982, 17.348], [6.906, 9.218, 13.639], [6.361, 1.282, 13.041], [1.707, 10.112, 12.665], [6.963, 6.134, 8.089], [6.933, 4.547, 8.38], [9.554, 9.836, 10.987], [4.485, 0.013, 5.112], [4.449, 7.872, 13.604], [4.47, 0.942, 7.626], [1.077, 0.806, 13.597], [0.477, 1.61, 7.769], [4.698, 9.013, 7.174], [1.615, 8.083, 6.961], [2.295, 6.681, 14.919], [10.147, 6.002, 9.24], [4.222, 6.594, 6.455], [0.454, 5.114, 11.529], [8.817, 3.887, 10.184], [10.227, 4.294, 7.111], [6.672, 10.283, 8.488], [6.036, 7.875, 13.346], [9.245, 7.606, 15.116], [5.058, 1.201, 6.108], [7.125, 10.06, 18.553], [3.952, 9.093, 5.71], [9.956, 0.061, 9.599], [4.401, 7.62, 5.174], [2.312, 8.982, 5.752], [0.42, 6.954, 6.888], [2.529, 4.261, 12.843], [8.428, 6.353, 7.387], [3.054, 3.801, 9.394], [5.656, 6.439, 7.197], [2.087, 8.966, 13.721], [4.059, 3.789, 8.049], [2.117, 5.339, 11.731], [3.38, 2.563, 10.33], [7.425, 3.326, 9.384], [4.502, 2.638, 5.658], [7.608, 0.792, 7.589], [0.862, 3.185, 7.586], [8.03, 2.126, 8.461], [7.555, 10.711, 13.236], [6.212, 7.706, 16.649], [9.659, 5.214, 10.549], [9.959, 5.845, 7.627], [2.048, 3.235, 6.486], [8.77, 8.466, 10.642], [10.395, 0.1, 8.023], [6.951, 6.992, 9.437], [1.39, 3.783, 9.013], [3.802, 5.15, 5.854], [4.56, 9.954, 9.811], [0.441, 9.576, 11.767], [8.996, 0.065, 7.16], [1.005, 2.728, 15.31], [2.831, 7.549, 13.682], [0.916, 9.347, 7.762], [1.681, 1.297, 15.003], [6.305, 2.794, 10.381], [6.392, 7.588, 11.784], [6.688, 1.162, 6.273], [2.995, 5.147, 10.351], [2.917, 7.122, 7.37], [8.486, 0.159, 11.884], [1.633, 4.117, 20.13], [9.562, 5.901, 20.231], [4.312, 1.038, 18.508], [6.679, 0.877, 24.961], [6.088, 5.59, 15.977], [1.796, 10.487, 18.628], [8.609, 6.653, 23.321], [6.569, 1.78, 19.608], [1.251, 10.693, 16.113], [9.873, 4.613, 22.58], [6.445, 8.949, 20.932], [5.565, 10.576, 20.055], [10.239, 3.688, 16.723], [9.292, 5.191, 17.639], [2.642, 5.457, 18.585], [5.311, 7.066, 20.406], [0.001, 2.988, 21.487], [5.207, 6.453, 23.83], [9.023, 8.18, 21.237], [5.553, 3.039, 22.019], [7.098, 6.883, 19.417], [3.52, 10.044, 23.789], [8.281, 8.615, 19.388], [10.239, 6.558, 21.995], [7.546, 8.231, 22.615], [3.585, 10.711, 20.789], [1.297, 1.524, 20.841], [9.168, 8.082, 17.77], [6.591, 5.454, 24.805], [6.686, 6.673, 14.193], [0.311, 8.154, 23.085], [5.439, 10.496, 23.77], [2.568, 1.988, 19.36], [3.635, 8.095, 21.388], [7.353, 3.32, 22.871], [6.196, 6.654, 22.106], [4.006, 2.816, 20.704], [0.947, 8.753, 20.743], [1.931, 3.116, 22.706], [7.524, 4.43, 15.047], [2.683, 1.188, 22.533], [6.005, 8.524, 23.941], [4.612, 4.75, 15.129], [4.53, 0.636, 16.483], [3.87, 5.667, 20.22], [6.324, 0.909, 22.154], [4.565, 4.74, 22.808], [9.16, 10.51, 20.21], [3.453, 7.185, 24.333], [2.786, 4.678, 21.78], [10.347, 5.011, 15.16], [8.463, 1.342, 18.884], [8.488, 9.91, 23.232], [9.832, 1.445, 22.676], [3.292, 1.48, 15.108], [8.844, 3.04, 24.91], [8.611, 2.466, 17.094], [1.78, 6.279, 22.298], [4.4, 1.931, 23.357], [8.099, 5.032, 19.3], [1.42, 4.908, 17.119], [8.121, 1.569, 23.791], [1.87, 7.332, 18.539], [10.154, 9.914, 21.981], [8.245, 4.696, 24.006], [9.126, 3.015, 19.934], [9.64, 10.629, 17.598], [4.712, 8.542, 18.962], [2.403, 8.312, 23.088], [1.398, 10.243, 22.837], [5.418, 3.236, 18.623], [2.496, 8.869, 19.719], [8.823, 5.887, 13.973], [4.215, 6.424, 17.468], [0.941, 2.214, 11.308], [0.849, 2.158, 17.967], [0.127, 6.843, 16.68], [5.581, 2.444, 16.772], [6.277, 10.654, 15.892], [4.787, 1.119, 11.125], [7.197, 2.226, 15.373], [3.479, 3.577, 18.216], [6.378, 4.232, 20.315], [3.951, 9.173, 16.636], [5.359, 4.403, 12.424], [8.555, 6.092, 11.472], [2.475, 4.498, 15.03], [8.019, 9.228, 16.082], [8.469, 0.527, 14.535], [6.536, 4.698, 17.766]]}, "notes_on_the_results": {"known_limit": "Where our DFT code holds a lanthanide's 4f shell in the core, it uses pslibrary's PAW files with an added f projector. That projector was set by agreement with VASP, so a repeat in VASP isn't wholly independent. "}, "run_times": ["melt and quench of 2 cells with the learned potential PET-MAD, 64 runs (162 atoms): 2,609 to 7,715 s each on 4 vCPUs (AMD EPYC, Intel Xeon).", "r²SCAN relaxation in our DFT code, 124 runs (162 atoms): 99 to 851 s each on 16 vCPUs (AMD EPYC, Intel Xeon).", "HSE06 single point in our DFT code, 4 runs (162 atoms): 441 to 795 s each on 16 vCPUs (AMD EPYC, Intel Xeon)."]}